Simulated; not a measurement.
{"formula": "YCu2Te3", "space_group": "C2/m", "property": "orbital make-up of the electronic states", "method": {"name": "r²SCAN+rVV10, with Löwdin's projections of the states", "program": "our DFT code", "known_error": "In our tests on 61 crystals, our DFT code and VASP agreed within 0.05 eV on a centre and 1 point on a share nine times in ten, but another choice of orbitals often changes a share by 10 to 60% of itself, and typically moves a centre by 0.1 eV, or by 0.3 for an early metal's d and 0.7 for a metal's p."}, "notes": ["Our DFT code projects the states on free atoms' orbitals, made orthogonal by Löwdin's method, and our own script averages over energy, so counts and shares are approximate.", "A shell's centre is the mean energy of the middle 80% of its filled states, over all its element's atoms, and its marks are the means around their 10% and 90% points. Its count includes its share of the bonds, so a formally empty shell has one too.", "Energies are from the Fermi level, and states are counted down to −12 eV, or −17 for Y 4d, Te 5s and Te 5p. A shell may have gaps between its marks, so its centre is a mean and needn't be a level. Weight in a distant band can pull a mark far out, and the centre too.", "Densities of states are of both spins, and are converged to about 5%, except beside narrow peaks and in dips. Those at the Fermi level are averaged over about 0.1 eV, so beside a steep edge they take in its tail.", "The rest of the states lies in shells that aren't named, such as most elements' outer s, or in no orbital, as between the atoms. Most metals' empty p shells aren't projected on, so their neighbours' counts and shares take in part of that weight.", "The d shell of Y is wide enough to take in part of the neighbours' states, so its weight in the filled states and at the Fermi level can be too high.", "These states are calculated without spin–orbit coupling, which would split Te 5p."], "structure": {"cell": {"a": 21.337, "b": 4.074, "c": 7.522, "beta": 100.24}, "sites": [["Y", "4i", 0.1524, 0, 0.0268], ["Cu", "4i", 0.2112, 0, 0.416], ["Cu", "4i", 0.4504, 0, 0.8563], ["Te", "4i", 0.0883, 0, 0.3523], ["Te", "4i", 0.2486, 0, 0.7596], ["Te", "4i", 0.4308, 0, 0.1879]], "relaxed_in": "r²SCAN+rVV10", "starting_structure": "a calculated one from the Alexandria database"}, "values": {"filled_shells": {"Y 4d": {"electrons_per_atom": 2.1, "centre_eV": null, "lower_mark_eV": null, "upper_mark_eV": -0.5}, "Cu 3d": {"electrons_per_atom": 9.8, "centre_eV": -2.48, "lower_mark_eV": -3.5, "upper_mark_eV": -1.2}, "Te 5s": {"electrons_per_atom": 1.8, "centre_eV": -10.99, "lower_mark_eV": -11.7, "upper_mark_eV": -7.8}, "Te 5p": {"electrons_per_atom": 4.5, "centre_eV": -2.5, "lower_mark_eV": -4.5, "upper_mark_eV": -0.5}}, "states_at_the_fermi_level_per_eV_per_atom": 0.42, "mean_states_per_eV_per_atom_in_ranges_from_the_fermi_level": {"−1.5 to 0 eV": 0.94, "−0.3 to 0 eV": 0.62, "0 to 0.3 eV": 0.35, "0 to 1.5 eV": 0.12}, "shares_at_the_fermi_level_percent": {"Te 5p": 65, "Cu 3d": 22, "Y 4d": 8, "Te 5s": 1, "the rest": 4}, "states_at_the_fermi_level_per_eV_per_atom_of_its_element": {"Y 4d": 0.21, "Cu 3d": 0.28, "Te 5s": 0.009, "Te 5p": 0.55}}, "ground_state": {"method": "r²SCAN+rVV10", "program": "our DFT code", "energy_above_hull_meV_per_atom": 59, "magnetic_order": "none"}, "notes_on_the_results": {"notes": ["Part of Y 4d lies far down, among the s bands, which pull its lower mark down to −8.8 eV, and can pull its centre too, which comes out at −2.61 eV, so neither is given as a value.", "Within 1.5 eV of the Fermi level the density of states, per eV and atom and averaged over about 0.1 eV, is highest (1.34) at −1.30 eV. Unaveraged, it is under 0.002, as in a gap or a very light band, from about +0.93 to +1.33 eV."]}, "run_times": {"this_property": ["Our DFT code, r²SCAN+rVV10 single point with density of states (12 atoms, 405 k-points, 2,601-point k-mesh for the density of states): 2.5 min on 16 vCPUs (AMD EPYC)."]}}